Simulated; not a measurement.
{"formula": "CaCuN", "space_group": "P4_2/mmc", "property": "point defect", "of": {"defect": "interstitial Cu"}, "method": {"name": "r²SCAN supercell at one k-point, searched from several starting structures in PBEsol, relaxed in VASP, given its energies by single points in our DFT code, corrected for its size, and set against HSE06's band edges", "program": "VASP 6.6.1 for the supercells' structures, with our DFT code for their energies, our DFT code for the band edges and the permittivity, and pydefect 0.10.1 for the correction", "known_error": "This sort of defect wasn't checked systematically, but donors' levels deeper than 0.1 eV were 0.4 eV from measured ones on average, and anion vacancies' 0.6 eV; formation energies were 0.5 eV off for Schottky and Frenkel pairs, nearly all in halides, and a like calculation of neutral oxygen vacancies was 0.8 eV off. All those tests but the oxygen vacancies' had VASP's energies for the supercells, and not our DFT code's. The cells weren't relaxed again in our DFT code, which would usually change the energies only slightly."}, "notes": ["Where Cu has a partly filled d or f shell, its levels are less sure, since r²SCAN misplaces such a shell.", "N₂ is taken as no richer than at 1000 K and 1 bar, and all else is at 0 K.", "Only its likeliest places were calculated, so a lower one may have been missed. Only the nearest neighbours are listed, so longer bonds may be left out."], "caution": "Some of these results are doubtful; see the notes after them.", "values": {"host_band_gap_eV": 1.38, "stable_charges": [1, 0], "transition_levels": [{"charges": "+1/0", "above_valence_band_eV": 1.37, "below_conduction_band_eV": 0.01, "kind": "shallow donor"}], "formation_energy_with_fermi_level_at_valence_band_top_eV": {"+1": 1.8, "0": 3.18}, "formation_energy_with_fermi_level_in_mid_gap_eV": 2.5, "growth_for_these_energies": {"favours_the_defect": "most", "chemical_potentials_from_elements_at_0_K_eV": {"Cu": 0.0}, "in_equilibrium_with": ["elemental Cu"]}, "opposite_growth": {"chemical_potentials_from_elements_at_0_K_eV": {"Cu": -0.02}, "in_equilibrium_with": ["N₂ gas at 1000 K and 1 bar", "solid Ca₅Cu₂N₄ from the Materials Project"], "adds_to_formation_energy_eV": 0.02}}, "structure": {"cell": {"a": 3.667, "c": 6.755}, "sites": [["Ca", "2e", 0, 0, 0.25], ["Cu", "2b", 0.5, 0.5, 0], ["N", "2c", 0, 0.5, 0]], "relaxed_in": "r²SCAN", "starting_structure": "a calculated one from the Alexandria database"}, "ground_state": {"method": "r²SCAN", "program": "our DFT code", "energy_above_hull_meV_per_atom": 0, "magnetic_order": "none"}, "notes_on_the_results": {"notes": ["Charges from +3 to −1 were calculated, in a supercell of 48 atoms whose images lie 10.0 Å apart. There, at one mean-value k-point, away from Γ, VASP relaxed twelve defect structures with PBEsol, and then, with r²SCAN, the best at each charge that the defect held. A relaxation stops, often at its first step in the second functional, once it is predicted to gain under 4 meV more in the first or 8 meV in the second, and that gain is counted. One that runs out of steps may have up to 50 meV left. The size correction (after Kumagai and Oba) uses a static permittivity of 12.2 to 17.6 by axis, from our DFT code's perturbation theory with r²SCAN. That functional gives this crystal a direct gap of only 0.51 eV, so the permittivity is a rough one, from a coarse k-mesh that avoids the points of high symmetry.", "Aligned by the mean electrostatic potential, HSE06's valence-band top lies 0.73 eV below r²SCAN's, and its conduction-band bottom 0.15 eV above r²SCAN's, whose gap is 0.50 eV with the supercell's settings. Unless it is said below, a deep level stays put while those edges move, so its depth changes by that edge's shift.", "The formation energies and levels are from single points in our DFT code with r²SCAN, at the same k-point, on the structures that VASP relaxed: the perfect cell's and the defect's at charges of +1, 0 and −1. The elements' energies are our DFT code's too, as the chemical potentials are. The structures, the spins, the orbitals that decide which states count and the band masses are VASP's. So are r²SCAN's own gap and band edges above.", "The level (+1/0) is shallow: no deeper state of its electron was found by a search that began in PBEsol, and a hydrogen-like model with a calculated band mass of 0.25 free-electron masses binds it by roughly 0.014 eV.", "At a charge of +1, it has 2 N at 1.97 Å, 2 Cu at 2.28 Å and 1 Ca at 2.39 Å.", "These numbers aren't settled, and are only for information. With the Fermi level at the valence-band top, the formation energy came out at 5.69 eV at a charge of −1.", "The remaining notes are on the crystal's structure and ground state.", "In r²SCAN, a gap as narrow as this crystal's is often half the real one, or less."]}, "run_times": {"this_property": ["Our DFT code, r²SCAN single point (6 atoms, 100 k-points): 5 s on 4 vCPUs (Intel Xeon).", "Our DFT code, HSE06 single point with band energies (6 atoms, 216 k-points, bands at 2 k-points): 54 s on 16 vCPUs (Intel Xeon).", "Our DFT code, r²SCAN single point with band energies (6 atoms, 216 k-points, bands at 4 k-points): 5 s on 4 vCPUs (Intel Xeon).", "Our DFT code, r²SCAN DFPT permittivity and Born charges with their ground state (6 atoms, 108 k-points): 2.1 min on 4 vCPUs (Intel Xeon).", "Our DFT code, r²SCAN DFPT Γ-point phonons with their ground state (6 atoms, 108 k-points): 4.4 min on 4 vCPUs (Intel Xeon).", "pydefect, finite-size charge corrections, 11 runs: 2 to 3 s each on 4 vCPUs, summing to 23 s.", "Our DFT code, r²SCAN single point, 4 runs (1 k-point): from 15 s (49 atoms, charged cell) to 33 s (49 atoms, spin-polarised) on 4 vCPUs (Intel Xeon), summing to 82 s.", "Its runs, timed or not, include those on the perfect crystal, and any on an element, but not those behind its hull of competing phases."]}}